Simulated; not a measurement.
{"formula": "CaCe2Se2F4", "space_group": "I4/mmm", "property": "a calculation that gave no result", "of": {"calculation": "an absorption spectrum", "settings": {"gap": "HSE06", "wavelength": 589, "thickness": 500}}, "method": {"name": "an absorption spectrum, for the crystal as relaxed in r²SCAN", "program": "dft"}, "notes": ["The remaining notes are on the crystal's structure and ground state.", "r²SCAN leaves the 4f electron of trivalent Ce at the Fermi level, which can make an insulator a metal. A partly filled 4f shell has several states in r²SCAN, and a calculation can end in one that is up to 0.1 eV per atom above the lowest.", "Beside the open 4f shell of trivalent Ce, Eu or Yb, the gap in r²SCAN usually opens at the 4f levels, and was 4 to 8 times too narrow in our tests on five oxides.", "r²SCAN can choose the wrong magnetic order, or give one to a crystal that really has none."], "caution": "The crystal's structure or ground state is in some doubt; see the notes after the results.", "structure": {"cell": {"a": 4.018, "c": 19.959}, "sites": [["Ca", "2a", 0, 0, 0], ["Ce", "4e", 0, 0, 0.3536], ["Se", "4e", 0, 0, 0.196], ["F", "8g", 0, 0.5, 0.0656]], "relaxed_in": "r²SCAN", "starting_structure": "a calculated one, made by putting other elements into a structure from the Materials Project or the Crystallography Open Database and relaxing it with the learned potential PET-OMat"}, "ground_state": {"method": "r²SCAN", "program": "dft", "energy_above_hull_meV_per_atom": 9, "magnetic_order": "antiferromagnetic", "kind_of_order_is_decided_in_this_method": false}, "notes_on_the_results": {"notes": ["The electrons settled in another state when the spectrum was calculated.", "The remaining notes are on the crystal's structure and ground state.", "The magnetic order is undecided, since the lowest states are too close to rank with confidence.", "The gap depends on the order: in r²SCAN and on the same k-points, another state, with a net moment of 2.0 μB per formula unit, has a gap that is 0.09 eV narrower."]}, "run_times": {"this_calculation": ["r²SCAN single point with independent-particle optics (9 atoms, 243 k-points, 62 empty bands, k·p interpolation between the k-points, spin-polarised): 7.6 min on 16 vCPUs (Intel Xeon)."]}}